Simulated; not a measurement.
{"formula": "Mg6PtAg3", "space_group": "P2_1/m", "property": "Bader charges", "method": {"name": "r²SCAN, with Bader's analysis of the density", "program": "our DFT code", "known_error": "In our tests on over 100 crystals, our DFT code's and VASP's mean charges of an element differed by 0.01 e in the median, and by about 0.3 e at most, in perchlorates, where our DFT code's match a calculation with all the electrons."}, "notes": ["Sites are numbered by element in the order of the structure's list, and are given only where an element's atoms differ by 0.05 e or more.", "A Bader charge is not an oxidation state: in a salt it's usually smaller, and in an alloy it also counts how the atoms share the space.", "Our own script averages the atoms' charges, and gives any maximum of the density on a bond between two like atoms of a non-metal or metalloid to those atoms.", "Electrons between the atoms, as in an electride, count as an atom's unless the density has a maximum there.", "The values leave out spin–orbit coupling."], "structure": {"cell": {"a": 8.21, "b": 4.588, "c": 9.875, "beta": 104.03}, "sites": [["Mg", "2e", 0.0398, 0.25, 0.4023], ["Mg", "2e", 0.2735, 0.25, 0.9944], ["Mg", "2e", 0.3535, 0.25, 0.2946], ["Mg", "2e", 0.4344, 0.25, 0.6049], ["Mg", "2e", 0.6428, 0.25, 0.1768], ["Mg", "2e", 0.8589, 0.25, 0.8128], ["Pt", "2e", 0.56, 0.25, 0.8803], ["Ag", "2e", 0.1466, 0.25, 0.7033], ["Ag", "2e", 0.743, 0.25, 0.5065], ["Ag", "2e", 0.9551, 0.25, 0.1039]], "relaxed_in": "r²SCAN", "starting_structure": "a calculated one from the Alexandria database"}, "values": {"mean_charges_e": {"Mg": 1.5, "Pt": -3.4, "Ag": -1.88}, "charges_of_unlike_sites_e": {"Mg1": 1.53, "Mg2": 1.56, "Mg3": 1.33, "Mg4": 1.51, "Mg5": 1.56, "Mg6": 1.53, "Ag1": -1.49, "Ag2": -2.42, "Ag3": -1.71}, "mean_basin_volumes_Å3": {"Mg": 6.6, "Pt": 41.4, "Ag": 33.1}}, "ground_state": {"method": "r²SCAN", "program": "our DFT code", "energy_above_hull_meV_per_atom": 47, "magnetic_order": "none"}, "run_times": {"this_property": ["Our DFT code, r²SCAN single point with Bader charges (20 atoms, 240 k-points): 53 s on 16 vCPUs (Intel Xeon)."]}}